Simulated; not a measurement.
{"material": "amorphous Ge₂₉Sb₂₀Te₅₁", "nominal_atomic_percent": {"Ge": 29.0, "Sb": 20.0, "Te": 51.0}, "how_its_cells_were_made": "A learned potential (a NEP) cooled 6 melts of about 100 atoms (starting temperature 1200 K) at 0.7 to 6.3 K/ps, under 0.3 GPa, and another, PET-MAD, annealed them. VASP, in r²SCAN+rVV10 without spin, then relaxed each glass's atoms and volume at 0 K. The melts were cooled under a load, which was chosen to bring six trial glasses near their measured densities. So fast a quench leaves more disorder than a real glass has, and the composition may really crystallise or unmix.", "remarks": ["Some of these results are doubtful; see the notes after them."], "cell": "Number 4 of 5. One cell's values scatter about the glass's.", "atoms_in_the_cell": {"Ge": 29, "Sb": 20, "Te": 51}, "structure": {"method": "A learned potential's quench, last relaxed in r²SCAN+rVV10 by our DFT code.", "cubic_cell_side_angstrom": 14.855, "positions_angstrom": {"Ge": [[9.08, 12.79, 12.29], [2.51, 12.21, 10.51], [12.04, 0.54, 0.63], [12.09, 5.4, 3.21], [5.89, 8.32, 10.22], [4.0, 14.54, 13.57], [2.58, 11.64, 0.07], [8.04, 14.07, 9.09], [5.7, 2.18, 6.13], [13.61, 8.64, 7.39], [14.71, 2.35, 13.01], [13.89, 14.8, 9.56], [7.47, 6.01, 7.44], [6.17, 11.66, 0.61], [12.48, 3.19, 1.97], [4.36, 4.16, 9.16], [3.88, 1.91, 2.42], [4.47, 8.81, 1.67], [4.81, 9.48, 5.47], [13.59, 11.67, 14.39], [1.71, 6.41, 9.08], [14.12, 13.06, 2.9], [8.85, 0.04, 5.47], [2.77, 8.37, 12.58], [7.59, 4.8, 10.17], [4.34, 2.0, 12.61], [7.65, 4.71, 12.79], [3.08, 0.88, 8.8], [2.81, 10.23, 6.82]], "Sb": [[12.33, 2.13, 6.27], [7.72, 7.24, 13.89], [11.87, 5.72, 13.5], [12.4, 5.59, 10.56], [11.28, 5.74, 5.79], [10.87, 1.8, 11.4], [3.97, 5.33, 14.78], [14.37, 12.42, 5.86], [14.41, 9.26, 10.02], [10.0, 3.53, 13.65], [9.35, 1.27, 0.58], [11.33, 0.11, 4.43], [12.25, 8.94, 2.39], [10.46, 9.51, 12.75], [8.47, 8.11, 4.09], [1.45, 14.06, 14.32], [2.02, 14.04, 4.68], [11.61, 12.16, 11.93], [11.25, 11.86, 8.9], [5.63, 12.03, 4.93]], "Te": [[2.61, 9.14, 9.18], [5.1, 4.87, 6.71], [6.22, 6.6, 1.44], [14.5, 6.17, 7.35], [0.41, 10.95, 1.61], [0.75, 0.29, 1.97], [10.07, 2.53, 3.09], [10.97, 8.58, 5.6], [11.82, 12.81, 1.47], [8.38, 7.32, 10.56], [8.32, 12.67, 6.76], [14.23, 4.61, 14.44], [3.75, 7.62, 4.02], [0.4, 6.86, 11.42], [12.69, 14.78, 12.93], [11.57, 8.74, 10.19], [14.0, 3.26, 4.24], [8.34, 0.42, 12.27], [6.87, 8.68, 6.95], [2.3, 3.61, 12.57], [3.15, 12.82, 7.28], [8.44, 2.12, 6.97], [3.55, 12.32, 3.02], [0.51, 9.67, 5.52], [8.78, 11.61, 14.57], [11.6, 12.12, 5.72], [13.68, 2.99, 10.6], [8.54, 5.39, 4.96], [6.33, 2.68, 3.51], [5.41, 1.86, 10.11], [7.15, 14.8, 3.44], [8.08, 11.55, 10.23], [1.98, 3.36, 8.51], [4.59, 6.0, 11.02], [10.13, 4.06, 9.51], [2.88, 1.84, 4.93], [14.68, 0.74, 7.11], [1.28, 10.77, 12.63], [5.99, 14.41, 0.35], [2.27, 7.78, 0.34], [6.1, 3.11, 14.3], [1.52, 14.78, 10.83], [14.17, 7.0, 3.0], [10.14, 7.15, 1.84], [10.8, 14.69, 8.92], [12.83, 9.05, 14.27], [4.81, 12.86, 11.76], [5.66, 8.99, 12.89], [2.73, 4.34, 2.22], [14.15, 12.14, 8.88], [7.62, 11.52, 2.99]]}}, "density": {"method": "The volume that VASP's r²SCAN+rVV10 gave after the learned potential's quench.", "known_error": "It was about 4% under the measured density in 32 chalcogenide glasses and films.", "g_per_cm3": 5.6}, "thermal_conductivity": {"method": "Calculated by the harmonic theory of Allen and Feldman, in r²SCAN+rVV10 without spin, by our plane-wave PAW DFT code. That relaxed the cell's atoms again at its volume, to 0.003 eV/Å, and found its force constants by perturbation theory, at 300 eV and Γ. They were interpolated to 4×4×4 wavevectors. The long-ranged forces of the Born charges are left out in this cell, where the filled and empty levels at that k-point, which may be a defect's, lie within 0.5 eV, and the levels there are smeared by 0.05 eV. A mode's diffusivity sums its couplings to the others by the heat flux, and we gave that sum's delta function a Gaussian's standard deviation of 0.29 meV, which is four spacings of the lower half of the modes. The modes have Bose–Einstein statistics, and the structure is frozen at every temperature. Anharmonicity, the long free paths of sound waves, any electrons' heat and a film's interfaces are left out.", "known_error": "It usually reads low, and it failed its check on changes. For about 35 chalcogenide glasses and films at room temperature, it gave a median of about 0.75 of the measured value, and 0.6 to 1.15 for eight in ten. Most bulk selenides read about 0.7, as did Ge₂Sb₂Te₅, the best-measured film, while one laboratory's films and two Te-rich glasses mostly read high. It followed the changes among bulk Ge–Ga–Se glasses, but among like tellurides it did worse than assuming none. Other temperatures are unchecked, and many such glasses soften or crystallise below 600 K.", "cautions": ["Some of these results are doubtful; see the notes after them."], "at_300_k_w_per_m_k": 0.151, "along_x_y_and_z_at_300_k_w_per_m_k": [0.143, 0.154, 0.154], "by_temperature_w_per_m_k": {"100 K": 0.141, "150 K": 0.147, "200 K": 0.149, "250 K": 0.15, "300 K": 0.151, "400 K": 0.151, "500 K": 0.151, "600 K": 0.152}, "notes_on_the_results": {"cautions": ["In this cell, some interpolated modes away from Γ are imaginary, and are left out."]}}, "notes_on_the_results": {"remarks": ["2 of the 6 melts showed Bragg peaks at first, and ended amorphous only when cooled again, faster.", "1 of the 6 melts ended with crystallites or stacked layers, and is left out."]}, "run_times": ["r²SCAN+rVV10 relaxation, perturbation theory and Allen–Feldman sums in our DFT code (100 atoms): 2,932 s on 16 vCPUs (AMD EPYC)."]}